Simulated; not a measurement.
{"formula": "Ti2AlC", "space_group": "P6_3/mmc", "property": "the optical frequencies, with the atoms that move in each", "method": {"name": "lattice dynamics at Γ, starting from the crystal as relaxed in r²SCAN-L", "program": "VASP 6.6.1", "run_in": "r²SCAN-L", "as_run": ["VASP calculated the vibrations at Γ from displacements in r²SCAN-L, for the relaxed crystal."], "in_general": "The harmonic frequencies at the zone centre of the primitive cell are calculated in the ground state's own method and magnetic order, for a metal or an insulator. They leave out the longitudinal shift, anharmonicity and the rest of the zone, so they can't show that a crystal is stable. Against 15 or more crystals' measurements, r²SCAN's and HSE06's highest frequency was typically 2 or 3% off, more if soft. Our DFT code gives the force constants, or VASP the forces on displaced atoms, from which our own scripts take them. The scripts impose the crystal's symmetry and the acoustic sum rule, and find the modes."}, "notes": ["VASP calculated the vibrations at Γ from displacements in r²SCAN-L, for the relaxed crystal."], "structure": {"cell": {"a": 3.054, "c": 13.658}, "sites": [["Ti", "4f", "1/3", "2/3", 0.5842], ["Al", "2c", "1/3", "2/3", 0.25], ["C", "2a", 0, 0, 0]], "relaxed_in": "r²SCAN-L", "starting_structure": "a calculated one from the Materials Project"}, "values": {"lowest_optical_vibration_at_Γ_in_cm⁻¹": 99, "highest_vibration_at_Γ_without_the_longitudinal_shift_in_cm⁻¹": 641}, "notes_on_the_results": {"notes": ["Optical vibrations at Γ in cm⁻¹, each with the element that has the largest share of its kinetic energy: 99 (×2, 89% Ti), 152 (90% Ti), 152 (×2, 93% Al), 182 (×2, 80% Al), 257 (78% Al), 266 (×2, 100% Ti), 266 (×2, 93% Ti), 321 (80% Al), 361 (100% Ti), 399 (78% Ti), 586 (90% C), 593 (90% C), 641 (×2, 89% C), 641 (×2, 89% C).", "Each element's frequency in cm⁻¹, if one of its atoms moved in every primitive cell, all in step, with the other atoms held, as a root mean square over sites and directions: Ti 268, Al 215 and C 592. That leaves out the forces between an atom and its own copies, the nearest 3.1 Å away, so an atom that moved alone could be far faster. The root mean square of all the frequencies at Γ, with the three acoustic ones as zero, is 367 cm⁻¹."]}, "run_times": {"this_calculation": ["VASP, r²SCAN-L forces in one displaced cell for Γ phonons, 8 runs (8 atoms, 1,024 k-points): 17 to 52 min each on 16 vCPUs (AMD EPYC), summing to 4.2 h."]}}